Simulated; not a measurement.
{"formula": "Hg6Ge2O7", "space_group": "C2/m", "property": "refractive index and optical absorption", "method": {"name": "r²SCAN by independent particles, moved to HSE06's gap, without excitons, local fields, phonons or spin–orbit coupling", "program": "dft", "known_error": "In our tests on 54 crystals with direct gaps over 1.2 eV, it missed the refractive index measured below the gap by 3% on average, while Abbe numbers were about a quarter too high, and absorption near the edge was often only half the measured."}, "notes": ["If p, d or f levels of Hg form a band edge, spin–orbit coupling mixes them, which can brighten a weak or forbidden transition, though not one that parity forbids, and can shrink the spread between polarisations.", "The onsets share the error of HSE06's gap. In our tests on 31 oxides and halides of Zn, Cd, Ga, In, Ge, Sn or Sb, HSE06's gap was nearly always narrower than the measured one, by 0.55 eV on average.", "Coordinates of k are in the reciprocal axes of the conventional cell.", "The remaining notes are on the crystal's structure and ground state.", "The gap in r²SCAN is typically 20 to 30% too narrow, by our tests."], "caution": "Some of these results are doubtful; see the notes after them.", "structure": {"cell": {"a": 12.056, "b": 7.873, "c": 6.137, "beta": 111}, "sites": [["Hg", "4i", 0.3867, 0, 0.9416], ["Hg", "8j", 0.1138, 0.2555, 0.578], ["Ge", "4i", 0.1535, 0, 0.1026], ["O", "2a", 0, 0, 0], ["O", "4i", 0.1993, 0, 0.859], ["O", "8j", 0.1997, 0.1848, 0.2695]], "relaxed_in": "r²SCAN", "starting_structure": "a calculated one from the Open Quantum Materials Database"}, "values": {"refractive_index_at_long_wavelengths": 2.3, "electronic_permittivity": 5.28, "refractive_index_at_589_nm": 2.46, "refractive_index_at_589_nm_by_polarisation": {"along b": 2.24, "at 4° from c": 2.29, "nearly perpendicular to the bc plane": 2.79}, "birefringence_at_long_wavelengths": 0.456, "birefringence_at_589_nm": 0.554, "abbe_number": null, "onset_of_direct_absorption_at_1_per_μm_eV": 2.87, "onset_above_band_gap_eV": 0.4, "onset_of_direct_absorption_at_10_per_μm_eV": 3.49, "direct_absorption_at_589_nm_per_μm": 0, "efficiency_of_an_ideal_solar_cell_0.5_μm_thick_by_direct_absorption_percent": 4.9}, "ground_state": {"method": "r²SCAN", "program": "dft", "energy_above_hull_meV_per_atom": 0, "magnetic_order": "none"}, "notes_on_the_results": {"notes": ["Every transition is moved up by 0.68 eV, which makes the least direct gap 2.82 eV, as in HSE06. The band gap in HSE06 is 2.46 eV, and without phonons nothing is absorbed between the two.", "The transition across r²SCAN's least direct gap, at a point near k = (0.81, 0, 0.02), is weak: its Kane energy 2|p|²/m is 0.06 eV, as a mean over polarisations. The first transition at that point whose mean Kane energy is 1 eV or more lies 0.97 eV higher.", "Some polarisation reaches 1 per μm at 2.82 eV, and at 3.20 eV all of them do, a spread of 0.38 eV. The first polarisation lies along b and the last nearly perpendicular to the ab plane, 90° apart.", "Up to 10 eV, the mean ε₂, smoothed by 0.1 eV, has peaks of 7.0 at 4.3 eV and 7.0 at 5.2 eV.", "The mean index rises by 0.1507 from 656 to 486 nm, for an Abbe number of 9.7, which doesn't count, since with phonons the crystal would absorb some of that light across its indirect gap.", "Sunlight (AM1.5G) offers 6.6 mA/cm² above the band gap of 2.46 eV, of which a film 500 nm thick on a mirror, with no reflection at its front, absorbs 2.5 by direct transitions. With only the radiative loss of a perfect absorber with that gap, a film's efficiency would be 4.9%. With so indirect a gap a real film also absorbs with a phonon's help, as silicon does, and could be far more efficient."]}, "run_times": {"this_property": ["HSE06 single point with band energies (15 atoms, 36 k-points, bands at 5 k-points): 48 s on 16 vCPUs (Intel Xeon).", "r²SCAN single point with independent-particle optics (15 atoms, 64 k-points, 149 bands, k·p interpolation between the k-points): 99 s on 4 vCPUs (Intel Xeon).", "r²SCAN single point with independent-particle optics (15 atoms, 64 k-points, 1 k-point for the optics, 24 empty bands): 33 s on 4 vCPUs (Intel Xeon).", "Together these used 22 vCPU-minutes."]}}